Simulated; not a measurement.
{"formula": "K2ThSeS2", "space_group": "C2/m", "property": "band gap", "method": {"name": "HSE06, without phonons or spin–orbit coupling, but for the values that name the coupling", "program": "dft", "known_error": "In our tests on 150 semiconductors to which it gave 1 to 4 eV, HSE06 missed the measured gap by 0.3 eV on average, and was up to about 1 eV too narrow in ionic ones."}, "notes": ["The change that spin–orbit coupling makes to the gap is from HSE06 made self-consistent with it.", "In our tests on 16 gaps under 4 eV, HSE06 with the coupling was 0.2 eV narrower than measured on average, and it can be 1 eV narrower in an ionic crystal.", "Coordinates of k are in the reciprocal axes of the conventional cell."], "values": {"band_gap_eV": 3.66, "gap_type": "indirect", "valence_top_at": "Γ", "conduction_bottom_at": "zone-boundary point k = (0, 1, 0)", "least_direct_gap_eV": 3.74, "least_direct_gap_at": "zone-boundary point k = (0, 1, 0)", "band_gap_with_spin_orbit_eV": 3.58, "least_direct_gap_with_spin_orbit_eV": 3.69}, "structure": {"cell": {"a": 7.461, "b": 12.997, "c": 7.827, "beta": 109.2}, "sites": [["K", "2a", 0, 0, 0], ["K", "2d", 0, 0.5, 0.5], ["K", "4g", 0, 0.3378, 0], ["Th", "4h", 0, 0.1721, 0.5], ["Se", "4i", 0.2124, 0, 0.7196], ["S", "8j", 0.2424, 0.1845, 0.291]], "relaxed_in": "r²SCAN+rVV10", "starting_structure": "a calculated one, made by putting other elements into a structure from the Materials Project or the Crystallography Open Database and relaxing it with the learned potential PET-OMat"}, "ground_state": {"method": "r²SCAN+rVV10", "program": "dft", "energy_above_hull_meV_per_atom": 6, "band_gap_eV": 3.14, "band_gap_with_spin_orbit_eV": 3.08, "magnetic_order": "none"}, "run_times": {"this_property": ["HSE06 single point with band energies, 2 runs (12 atoms): 10 s (20 k-points, bands at 3 k-points) and 11 s (18 k-points, bands at 1 k-point) on 16 vCPUs (AMD EPYC).", "HSE06+SOC single point with band energies (12 atoms, 18 k-points, bands at 1 k-point): 2.0 min on 16 vCPUs (Intel Xeon).", "Together these used 38 vCPU-minutes."]}}